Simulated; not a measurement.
{"formula": "Sb", "space_group": "R-3m", "property": "sound speeds, the Debye temperature, and rough estimates of the thermal conductivity", "method": {"name": "Christoffel's equation for sound, starting from the crystal as relaxed in revPBE+D3", "program": "dft", "run_in": "revPBE+D3", "by_quantity": ["Debye temperature, longitudinal speed of sound, transverse speed of sound: revPBE+D3, from the elastic constants"], "in_general": "The elastic constants, from strained cells in the ground state's own method, give the speeds and the Debye temperature. Cahill's model gives the conductivity of a glass, and Slack's formula a rough one for the crystal, with no scattering calculated and the anharmonicity guessed from Poisson's ratio. In our test on 51 measured crystals, with r²SCAN's elastic constants, Slack's was typically off by a factor of 2.6, either way. The ground state's own program gives the stresses. Our own scripts fit the elastic constants to them, and apply the published formulas."}, "structure": {"cell": {"a": 4.293, "c": 10.823}, "sites": [["Sb", "6c", 0, 0, 0.2383]], "relaxed_in": "revPBE+D3", "starting_structure": "a measured one from the Crystallography Open Database"}, "values": {"longitudinal_sound_speed_of_a_polycrystal_in_km/s": 3.75, "shear_sound_speed_of_a_polycrystal_in_km/s": 2.26, "Debye_mean_of_the_sound_speeds_in_km/s": 2.33, "highest_sound_speed_in_any_direction_in_km/s": 4.86, "lowest_sound_speed_in_any_direction_in_km/s": 1.56, "acoustic_impedance_of_a_polycrystal_in_MRayl": 26.3, "Debye_temperature_from_the_elastic_constants_in_K": 226, "least_lattice_thermal_conductivity_at_300_K_by_Cahill's_model_in_W/(m_K)": 0.47, "lattice_thermal_conductivity_at_300_K_by_Slack's_formula_in_W/(m_K)": null}, "notes_on_the_results": {"notes": ["Sound, from the elastic constants by the DFT code's revPBE+D3: in a polycrystal 3.75 km/s lengthwise and 2.26 in shear, from a bulk modulus of 50.9 GPa, a shear modulus of 35.9 GPa and a density of 7.02 g/cm³. Its acoustic impedance is 26.3 MRayl.", "The three waves' speeds in km/s are 4.01, 3.47 and 1.56 along a; 3.03, 2.86 and 2.86 along c. Over all directions they range from 1.56 to 4.86.", "Debye temperature: 226 K, from a mean speed of 2.33 km/s, which is over the single crystal's directions and weights the slowest waves most.", "Cahill's model gives 0.47 W/(m K) at 300 K for the conductivity that its lattice would have as a glass, which is roughly the least that it could have.", "In revPBE+D3 it is a metal, whose electrons carry and scatter heat, so Slack's estimate is left out."]}, "run_times": {"this_calculation": ["revPBE+D3 relaxation in a fixed cell for the elastic constants, 4 runs (2 atoms, 19×19×19 k-mesh): from 27 s (3 steps) to 75 s (5 steps) on 16 vCPUs, summing to 3.6 min."]}}